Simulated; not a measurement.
{"material": "amorphous Ge₅₅Zr₂₈Si₁₇ oxide", "family": "optical oxide films and glasses", "design": {"base": "Ge", "second": "Si", "second_percent": 17, "third": "Zr", "third_percent": 28, "fourth": null, "fourth_percent": 0}, "nominal_atomic_percent": {"Ge": 18.33, "O": 66.67, "Si": 5.67, "Zr": 9.33}, "method": "One cell of this glass, which learned potentials quenched from the melt and DFT then relaxed. One cell's values scatter about the glass's. Springs kept the hot anions from pairing. So fast a quench leaves more disorder than a real glass has, and the composition may really crystallise or unmix. VASP then calculated the cells in r²SCAN+rVV10 at one k-point, without spin. A cell counts as relaxed if no force is over 0.15 eV/Å. A learned potential proposes how the ions follow a strain or a field, and directions in which it slides are pinned. That can leave one cell's modulus a fifth too high. The moduli are Voigt's averages, an upper bound. Neighbours are counted within 1.32 times the cation's usual distance to its three nearest anions, and their means are over the cations. The mean bond length averages each kind of bond's median. The formation energy is from the elements' crystals and molecules, whose runs had their own cutoff and k-meshes, with no correction. The electrons' responses are plain r²SCAN's. The spectrum is of independent electrons on a finer mesh, with the empty bands raised by HSE06's shift. Tauc's line is fitted where α is 30,000 to 200,000 per cm, and no gap is given where it ends well below the cells' lowest transitions. The index is at 633 nm, from ε∞ in a finite field, with that spectrum's dispersion.", "check_against_measurements": {"summary": "Against measurements on dense films and bulk glasses of oxides and oxynitrides, this method's mean error, and its root-mean-square error in a change, were: density 1% low and 5% (45 cases); Young's modulus 18% low and 21% (29 cases); index 1% high and 3% (34 cases); dielectric constant κ 3% low and 37% (76 cases); Tauc gap 13% low and 23% (31 cases, and 1 with no value). Over amorphous materials of all sorts, they were 1% high and 2% for 50 bond lengths, and 1% high and 13% for 53 coordination numbers. No formation energy or thermal conductivity was compared.", "properties": {"density": {"bar": "met", "least_change_taken_as_resolved": "12%"}, "Young's modulus": {"bar": "missed, with an error in a change of 21% (23% among films), against a bar of 11% and 64% for predicting no change", "least_change_taken_as_resolved": "26%"}, "refractive index": {"bar": "missed, with an error in a change of 4.1% among films, against a bar of 3.5% and 19% for predicting no change", "least_change_taken_as_resolved": "7%"}, "dielectric constant κ": {"bar": "missed, with an error in a change of 37% (45% among films), against a bar of 15% and 90% for predicting no change", "least_change_taken_as_resolved": "57%"}, "Tauc gap": {"bar": "missed, with an error in a change of 23%, against a bar of 9% and 39% for predicting no change", "least_change_taken_as_resolved": "26%"}, "mean bond length": {"bar": "missed, with an error in a change of 2.7% among films, against a bar of 2% and 22% for predicting no change", "least_change_taken_as_resolved": "4%"}, "mean coordination number": {"bar": "missed, with an error in a change of 13% (15% among films), against a bar of 10% and 69% for predicting no change", "least_change_taken_as_resolved": "17%"}}}, "atoms_in_the_cell": {"Ge": 18, "O": 66, "Si": 6, "Zr": 9}, "density_g_per_cm3": 3.824, "youngs_modulus_gpa": 58.106, "mean_coordination": 4.697, "mean_bond_length_angstrom": 1.86, "formation_energy_ev_per_atom": -2.431, "static_dielectric_constant": 8.427, "refractive_index": 1.734, "tauc_gap_ev": 5.443, "bulk_modulus_gpa": 48.222, "shear_modulus_gpa": 22.363, "electronic_dielectric_constant": 2.937, "hse06_gap_between_levels_at_gamma_ev": 5.038, "failures": [], "structure_from_the_learned_potential": {"cubic_cell_side_angstrom": 11.372, "positions_angstrom": {"Ge": [[0.189, 9.666, 6.563], [1.581, 0.936, 3.48], [0.207, 7.526, 0.507], [3.055, 7.75, 11.167], [3.541, 4.493, 7.743], [7.065, 1.615, 3.394], [9.528, 8.113, 2.393], [8.683, 2.175, 7.716], [6.276, 3.608, 7.23], [7.065, 9.293, 10.868], [9.504, 5.19, 0.659], [5.413, 10.495, 4.241], [9.648, 2.726, 2.044], [10.932, 10.561, 3.514], [10.539, 0.118, 9.009], [3.915, 4.782, 10.933], [0.387, 4.172, 7.267], [3.308, 8.937, 5.551]], "O": [[7.144, 4.164, 5.777], [11.138, 1.068, 3.632], [1.091, 7.877, 10.424], [10.816, 8.411, 7.452], [4.498, 7.721, 1.009], [9.392, 1.251, 6.449], [9.327, 10.314, 8.784], [9.515, 6.364, 2.089], [7.182, 0.551, 1.968], [8.006, 8.449, 3.131], [9.439, 10.506, 2.58], [6.207, 3.123, 3.321], [10.84, 8.605, 3.576], [4.593, 3.424, 6.858], [1.859, 1.117, 5.172], [10.29, 8.652, 0.891], [9.572, 1.238, 1.059], [1.791, 7.11, 8.056], [5.486, 5.693, 11.029], [6.274, 5.957, 2.236], [8.436, 8.721, 5.854], [0.325, 2.443, 7.768], [6.943, 2.05, 7.715], [9.483, 7.217, 9.242], [11.011, 3.586, 2.82], [6.429, 0.503, 4.607], [11.311, 3.479, 5.486], [3.565, 3.969, 9.429], [5.619, 10.188, 10.939], [10.281, 3.547, 0.333], [0.283, 0.68, 10.173], [2.651, 9.348, 0.377], [10.8, 5.683, 6.995], [8.314, 5.26, 10.775], [8.725, 2.197, 3.549], [2.067, 4.455, 6.851], [3.195, 7.72, 4.313], [7.188, 8.577, 9.275], [8.475, 4.115, 1.837], [0.563, 5.704, 4.185], [6.489, 4.702, 8.584], [0.335, 4.575, 9.107], [3.937, 10.51, 5.194], [3.548, 0.955, 0.381], [3.901, 3.568, 0.813], [1.306, 7.341, 1.844], [7.789, 6.722, 7.526], [0.338, 11.143, 7.566], [4.815, 10.501, 2.631], [9.544, 1.65, 9.189], [1.589, 2.738, 11.329], [4.2, 6.113, 7.703], [3.826, 8.626, 7.157], [6.061, 8.934, 4.725], [3.88, 7.903, 9.616], [2.398, 2.041, 2.44], [10.914, 6.034, 11.222], [1.294, 10.577, 2.974], [10.753, 10.626, 5.306], [9.386, 4.921, 4.448], [7.41, 6.524, 4.793], [1.474, 8.971, 5.591], [8.306, 10.321, 0.204], [2.7, 5.996, 11.25], [9.096, 3.869, 7.642], [7.035, 7.647, 0.267]], "Si": [[8.608, 11.35, 1.427], [7.49, 8.143, 4.671], [5.791, 6.757, 0.935], [2.848, 2.308, 0.871], [3.355, 7.431, 8.155], [10.926, 4.434, 4.191]], "Zr": [[0.034, 2.744, 10.168], [8.755, 8.596, 7.869], [7.295, 6.27, 9.509], [0.025, 6.653, 8.967], [7.335, 4.786, 3.497], [11.35, 1.383, 5.98], [4.152, 10.516, 0.807], [8.728, 5.394, 6.388], [1.277, 7.47, 3.785]]}}, "structure_relaxed_by_dft": {"cubic_cell_side_angstrom": 11.334, "positions_angstrom": {"Ge": [[0.19, 9.625, 6.55], [1.612, 0.907, 3.476], [0.19, 7.516, 0.498], [3.017, 7.746, 11.136], [3.524, 4.486, 7.705], [7.065, 1.602, 3.382], [9.461, 8.105, 2.376], [8.662, 2.159, 7.71], [6.249, 3.575, 7.205], [7.03, 9.272, 10.808], [9.457, 5.162, 0.656], [5.398, 10.473, 4.242], [9.649, 2.693, 2.038], [10.908, 10.507, 3.497], [10.522, 0.105, 9.01], [3.892, 4.782, 10.894], [0.369, 4.159, 7.238], [3.317, 8.917, 5.536]], "O": [[7.131, 4.128, 5.758], [11.125, 1.047, 3.594], [1.065, 7.879, 10.37], [10.769, 8.364, 7.427], [4.474, 7.732, 1.005], [9.369, 1.221, 6.445], [9.308, 10.26, 8.793], [9.426, 6.352, 2.081], [7.162, 0.546, 1.947], [7.93, 8.443, 3.113], [9.409, 10.444, 2.557], [6.2, 3.108, 3.295], [10.796, 8.564, 3.563], [4.566, 3.4, 6.82], [1.863, 1.092, 5.175], [10.234, 8.636, 0.872], [9.564, 1.213, 1.042], [1.79, 7.071, 8.031], [5.456, 5.705, 10.976], [6.243, 5.952, 2.22], [8.413, 8.699, 5.819], [0.328, 2.424, 7.754], [6.92, 2.024, 7.714], [9.413, 7.177, 9.21], [11.008, 3.564, 2.806], [6.441, 0.498, 4.61], [11.274, 3.461, 5.469], [3.538, 3.961, 9.394], [5.592, 10.18, 10.885], [10.257, 3.525, 0.332], [0.308, 0.674, 10.175], [2.604, 9.348, 0.385], [10.746, 5.678, 6.957], [8.258, 5.218, 10.746], [8.736, 2.15, 3.547], [2.051, 4.443, 6.81], [3.207, 7.691, 4.297], [7.123, 8.544, 9.217], [8.456, 4.078, 1.842], [0.568, 5.691, 4.17], [6.458, 4.669, 8.558], [0.326, 4.57, 9.073], [3.911, 10.507, 5.182], [3.554, 0.979, 0.367], [3.91, 3.586, 0.831], [1.312, 7.324, 1.819], [7.744, 6.703, 7.484], [0.345, 11.099, 7.558], [4.803, 10.483, 2.629], [9.512, 1.629, 9.188], [1.597, 2.763, 11.314], [4.205, 6.1, 7.667], [3.824, 8.616, 7.147], [6.003, 8.892, 4.738], [3.864, 7.887, 9.595], [2.427, 2.03, 2.452], [10.867, 6.015, 11.182], [1.327, 10.502, 2.984], [10.718, 10.585, 5.291], [9.357, 4.896, 4.42], [7.389, 6.5, 4.78], [1.483, 8.943, 5.582], [8.282, 10.279, 0.182], [2.667, 5.986, 11.213], [9.092, 3.849, 7.618], [7.02, 7.639, 0.268]], "Si": [[8.584, 11.301, 1.405], [7.443, 8.12, 4.657], [5.764, 6.762, 0.925], [2.859, 2.326, 0.886], [3.352, 7.412, 8.133], [10.901, 4.418, 4.17]], "Zr": [[0.053, 2.737, 10.138], [8.704, 8.572, 7.838], [7.257, 6.245, 9.474], [0.011, 6.637, 8.934], [7.308, 4.783, 3.467], [11.323, 1.368, 5.966], [4.129, 10.499, 0.801], [8.696, 5.379, 6.354], [1.291, 7.451, 3.763]]}}, "run_times": ["melt and quench on the learned potential PET-MAD-S 1.6 (with VASP's single points, to correct its pressure), 6 runs (99 to 102 atoms): 6,003 to 13,571 s each on 4 vCPUs (AMD EPYC).", "r²SCAN+rVV10 relaxation in VASP, 6 runs (99 to 102 atoms): 756 to 1,842 s each on 16 vCPUs (AMD EPYC, Intel Xeon).", "r²SCAN response to a field in VASP, 4 runs (99 to 102 atoms): 1,855 to 2,905 s each on 16 vCPUs (AMD EPYC, Intel Xeon).", "r²SCAN+rVV10 force constants in VASP, 4 runs (99 to 102 atoms): 1,032 to 1,454 s each on 16 vCPUs (AMD EPYC).", "r²SCAN+rVV10 elastic constants in VASP, 6 runs (99 to 102 atoms): 1,416 to 2,978 s each on 16 vCPUs (AMD EPYC, Intel Xeon).", "HSE06 levels in VASP, 4 runs (99 to 102 atoms): 261 to 354 s each on 16 vCPUs (AMD EPYC, Intel Xeon).", "r²SCAN optical spectrum in VASP, 4 runs (99 to 102 atoms): 711 to 1,590 s each on 16 vCPUs (AMD EPYC, Intel Xeon).", "r²SCAN response to a field in VASP (again, by damped steps, as the Born charges had missed their sum rule), 3 runs (99 to 102 atoms): 1,853 to 3,643 s each on 16 vCPUs (AMD EPYC, Intel Xeon)."]}